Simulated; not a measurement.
{"formula": "Ti2Ga", "space_group": "P6_3/mmc", "property": "relaxed structure and ground state", "method": {"name": "r²SCAN", "program": "dft", "in_general": "The crystal is relaxed with density functional theory in a plane-wave PAW code, using r²SCAN, a meta-GGA functional, with spin. DFT starts from a learned potential's guess (PET-MAD or PET-OMat) where that lies near the starting structure, and from the starting structure too where the guess goes far. A few collinear magnetic orders are tried wherever a moment survives, and the relaxation keeps the starting symmetry unless such an order lowers it. All this is at 0 K, for perfectly ordered crystals, without zero-point energy, spin–orbit coupling, a Hubbard U or long-range dispersion forces."}, "caution": "Some of these results are doubtful; see the notes after them.", "values": {"volume_Å3_per_atom": 16.12, "density_g_per_cm3": 5.68, "formation_energy_eV_per_atom": -0.46, "cohesive_energy_eV_per_atom": 4.53, "band_gap_eV": 0.0, "magnetic_order": "ferromagnetic", "net_spin_moment_μB_per_formula_unit": 0.74, "largest_atomic_spin_moment_μB": 1.05}, "structure": {"cell": {"a": 4.519, "c": 5.467}, "sites": [["Ti", "2a", 0, 0, 0], ["Ti", "2c", "1/3", "2/3", 0.25], ["Ga", "2d", "1/3", "2/3", 0.75]], "relaxed_in": "r²SCAN", "starting_structure": "a measured one from the Crystallography Open Database", "before_relaxation": {"space_group": "P6_3/mmc", "cell": {"a": 4.51, "c": 5.5}, "sites": [["Ti", "2a", 0, 0, 0], ["Ti", "2c", "1/3", "2/3", 0.25], ["Ga", "2d", "1/3", "2/3", 0.75]]}}, "measured": ["Measured at an unlisted temperature: a = 4.510 Å and c = 5.500 Å (Poroshkovaya Metallurgiya, page 90, 1983; COD 1522382). The relaxed volume is 0.2% smaller."], "notes_on_the_results": {"notes": ["Relaxed Ti₂Ga: space group P6_3/mmc, 6 atoms in the primitive cell, 16.12 Å³ per atom, 5.68 g/cm³", "Neighbours: Ti1 has 8 Ti (2 at 2.73 and 6 at 2.95 Å) and 6 Ga at 2.95 Å. Ti2 has 5 Ga (3 at 2.61 and 2 at 2.73 Å) and 6 Ti at 2.95 Å. Ga has 11 Ti (3 at 2.61, 2 at 2.73 and 6 at 2.95 Å). The shortest Ga–Ga distance is 3.78 Å.", "Formation energy: −0.460 eV per atom, from ω-Ti (space group P6/mmm, lower in r²SCAN than its usual form) and α-Ga (space group Cmce).", "Magnetism: ferromagnetic, with a net moment of 0.74 μB per formula unit (μ₀M = 0.179 T). The moments within atomic spheres, whose radii are about 0.4 of each atom's shortest bond and so grow with it, are Ti1 1.05 and −0.26; Ti2 0.16 μB. The opposed moments on Ti are too small to count in the order's name, and over 0.5 μB they would make it ferrimagnetic.", "This is the lowest state found from six collinear starts. On the structure relaxed from parallel spins, rougher runs with fewer k-points give the states these energies in meV per magnetic atom, by the share of Ti1–Ti1 pairs that are opposed: parallel, 0; 1/3 at 4.52 Å, +29; 2/3 at 4.52 Å, +44; no moments, +74. With each relaxed and with the full k-points, the best other state of short period lies 36 meV per magnetic atom higher. An order that turns over less often, as with two layers up and two down, or unevenly, as with one spin in four, lies closer to parallel spins, at +24 meV per magnetic atom with the full k-points, but isn't counted as the best other state. The atoms that count as magnetic here are 1/4 of the Ti.", "This order shifts atoms by up to 0.06 Å, which is averaged out in the structure above.", "Band gap (r²SCAN): none, so it is a metal. The density of states at the Fermi level, averaged over about 0.1 eV, is 0.70 per eV per atom. Its spin polarisation is 24%, in favour of the majority spin."]}, "run_times": {"this_calculation": ["r²SCAN single point, 15 runs (6 atoms): from 3 s (448 k-points, light settings) to 46 s (1,296 k-points, spin-polarised) on 4 vCPUs (AMD EPYC), summing to 2.6 min.", "r²SCAN single point, 7 runs (spin-polarised): from 7 s (12 atoms, 224 k-points, light settings) to 66 s (24 atoms, 252 k-points) on 16 vCPUs, summing to 3.0 min.", "r²SCAN relaxation (6 atoms, 448 k-points, 5 steps): 8 s on 4 vCPUs (AMD EPYC).", "r²SCAN relaxation, 3 runs (spin-polarised): from 8 s (6 atoms, 448 k-points, 6 steps) to 38 s (24 atoms, 96 k-points, 5 steps) on 16 vCPUs (AMD EPYC), summing to 70 s.", "r²SCAN single point, 2 runs (12 atoms, spin-polarised): 22 s (648 k-points) and 40 s (256 k-points, light settings) on 16 vCPUs (AMD EPYC).", "r²SCAN single point (12 atoms, 243 k-points, spin-polarised, light settings): 64 s on 4 vCPUs (AMD EPYC).", "r²SCAN relaxation (12 atoms, 648 k-points, spin-polarised, 4 steps): 65 s on 16 vCPUs (AMD EPYC).", "r²SCAN single point with band energies (6 atoms, 972 k-points, bands at 231 k-points, spin-polarised): 27 s on 16 vCPUs (Intel Xeon).", "Together these used 2.0 vCPU-hours."]}}